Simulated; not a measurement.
{"step": "B2* → 2 B*", "face": "RuAl(100)", "about": "Part of a survey of atoms and small clusters of C, B, Si and P, some with N or O, which a precursor or co-reactant might leave in the thermal atomic layer deposition of RuAl on itself. The slab was cut from the crystal at rev-vdW-DF2's lattice (a = 2.993 Å), and is 8.8 Å thick, with its lowest 57% of atoms held and Al outermost. In rev-vdW-DF2 it had the lowest surface energy of 8 endings of 5 low-index faces that aren't polar, each in its smallest cell, at chemical potentials midway between those of the film's equilibria with its two neighbouring solids. In rev-vdW-DF2's tests of this slab with Cl, CO and an adatom, a finer k-mesh than the energies' moved an energy of adsorption by up to 0.02 eV (0.9%), a wider cell (where the site was the same) by 0.02 eV (0.9%), and more held layers by 0.02 eV (1.2%), where the percentages are of those energies' mean size.", "method": "Plane-wave PAW DFT in our DFT code. rev-vdW-DF2 made the structures and vibrations, from starts that learned potentials proposed, and r²SCAN+rVV10, optB88-vdW and RPBE are single points on those structures. optB88-vdW is close kin to rev-vdW-DF2, so their agreement shows little, and RPBE has no dispersion, so it binds large fragments too weakly. A star marks what is adsorbed. Each fragment is alone in its cell on a clean face, where a film that grows is crowded and rough. Energies are electronic, with no zero-point energy unless they say so. The slab is Al48Ru36, with its lowest 48 atoms held, in a cell of 1.07 nm² by 22.5 Å, with a dipole correction. Its k-mesh is 2×2 shifted for structures and 3×3 for energies, which are extrapolated from a Gaussian smearing of 0.2 eV. Each energy had a search for lower electronic states. rev-vdW-DF2's also tested for a magnet, and the other methods have spin only where it found one. Wavenumbers are with the slab held still, so by the reduced mass the stretch of a bond to one of its atoms is too low, by up to about half where that atom is much the lighter. Reactants and products are each at their lowest found, and apart, from runs that aren't among those timed here. Atoms count as bonded within 1.22 times the sum of their covalent radii plus 0.1 Å, and hollows of different stacking aren't told apart.", "search": "The learned potential PET-MAD began 18 scans and 40 guesses with the bonds half made, and refined the lowest, which it also tried at 24 other places. Another learned potential climbed from 32 copies of the lowest tops. DFT tried 1 of the lowest paths, and a lower one may exist. Moves between sites and conformers are taken to be faster than the step. One calculator jumped between all these structures, which is the likely cause of any warning on its trajectory's energy.", "known_errors": ["Against 15 barriers of small molecules on Ru, Rh, Ir and NiAl, derived from measurements (three are those of functionals that match molecular beams, one of them RPBE), the mean absolute error was 0.41 eV (46% of the mean size) in rev-vdW-DF2, 0.50 (55%) in r²SCAN+rVV10, 0.35 (39%) in optB88-vdW and 0.16 (18%) in RPBE. On average rev-vdW-DF2 put the 7 from the gas 0.56 eV (77%) too low, the 5 splittings on the surface 0.29 eV (31%) too low and the 3 recombinations 0.28 eV (22%) too high. In rev-vdW-DF2, 29 differences between them of over 0.2 eV (0.87 on average) were 58% off, and 86% had the right sign. So rev-vdW-DF2 missed our pass mark (0.2 eV and 25%, with differences under 50% off and 85% right in sign). RPBE met it. Trends between faces are barely tested. No measured case had a halogen, a precursor or a large ligand, or was on Mo or a silicide.", "No measured case had B, Si, P, a bare cluster or a C–C scission, and the error in an energy of formation grows with each atom.", "A random 162 steps were searched again on PET-MAD alone, about three times as hard and from another seed. In rev-vdW-DF2 its top was over 0.1 eV lower (about 14% of a typical barrier) in 24, and that much higher in 11. Only 10 of the lower ones were converged saddles that lead to the products, and those were at most 0.5 eV lower.", "As a test of the program alone, VASP made r²SCAN+rVV10 single points on the same structures for 1099 steps of smaller fragments without spin. Its barriers differed from our DFT code's by a mean 0.004 eV (0.6% of their mean size), and by at most 0.03."], "outcome": "The top is a saddle that was converged on DFT's forces, with a negative curvature along its mode. DFT relaxations from its two sides gave the structures before and after it. Those could stop at 0.05 eV/Å, so either may be a shelf and no true minimum.", "top_above_the_reactants_eV": {"rev-vdW-DF2": 1.22, "r²SCAN+rVV10": 1.43, "optB88-vdW": 1.23, "RPBE": 1.04, "range": "0.39 eV, 32% of their mean size (0.21 eV without RPBE)"}, "reaction_energy_eV": {"rev-vdW-DF2": 1.36, "r²SCAN+rVV10": 1.69, "optB88-vdW": 1.3, "RPBE": 1.1, "range": "0.59 eV, 43% of their mean size (0.39 eV without RPBE)", "signs": "agree"}, "rates": {"about": "By transition-state theory, at kT/h over the highest in free energy of the top and the two sides, with no tunnelling, diffusion or count of equivalent paths. Where two fragments meet, a constant is per site, and is to be multiplied by both coverages. The adsorbate's atoms vibrate harmonically on a rigid slab, with imaginary modes and those under 50 cm⁻¹ raised to that, which understates the entropy of what is loosely bound.", "°C": [200, 300, 400], "forward": {"rev-vdW-DF2_zero_point_change_to_the_top_eV": -0.06, "rev-vdW-DF2_prefactor_over_the_top_at_300_°C_per_s": "7.8e+12", "log10_rate_constant_per_s": {"rev-vdW-DF2": [-1.2, 1.3, 3.2], "r²SCAN+rVV10": [-4.8, -1.6, 0.7], "optB88-vdW": [-0.6, 1.9, 3.6], "RPBE": [1.5, 3.6, 5.1], "range": [6.3, 5.2, 4.4], "range_without_RPBE": [4.2, 3.5, 2.9]}}, "backward": "In every method its free energy only falls, so it's at the theory's ceiling of kT/h, about 1e13 per s."}, "in_rev-vdW-DF2": {"apart": {"B2*": "B to 2 Al and 1 Ru; B to 4 Al and 1 Ru", "B*": "B to 4 Al and 1 Ru"}, "along_the_path": {"before": {"eV_against_the_top_on_the_structures_mesh": -1.23, "parting_B1–B2_Å": 1.6, "bonded": "B to 2 Al and 1 Ru; B to 4 Al and 1 Ru"}, "top": {"eV_against_the_top_on_the_structures_mesh": 0.0, "parting_B1–B2_Å": 2.58, "bonded": "B to 4 Al and 1 Ru (×2)"}, "after": {"eV_against_the_top_on_the_structures_mesh": -0.05, "parting_B1–B2_Å": 3.02, "bonded": "B to 4 Al and 1 Ru (×2)"}}, "at_the_top": {"bonds_to_the_slab_Å": {"B1–Al(s)": [2.17, 2.17, 2.26, 2.26], "B1–Ru(s)": [2.22], "B2–Al(s)": [2.17, 2.17, 2.26, 2.26], "B2–Ru(s)": [2.22]}, "bader_charge_e": -3.47, "bader_charges_e": {"B1": -1.74, "B2": -1.74}, "work_function_eV": {"clean": 3.36, "with_it": 4.22}, "d_band_centre_of_the_bonded_atoms_when_clean_eV": -1.24, "largest_move_of_a_slab_atom_Å": 0.24, "wavenumbers_cm-1": "182 361 393 411 468 475", "structure_Å": "B1 0.00 0.00 0.86; B2 1.43 2.15 0.86; Ru(s) -0.05 -0.08 -1.36; Al(s) 0.31 -2.11 0.14; Al(s) -0.63 1.97 0.21; Al(s) 2.07 0.18 0.21; Al(s) -2.07 -0.53 0.14; Ru(s) 1.49 2.23 -1.35; Al(s) 1.13 4.27 0.14; Al(s) 3.50 2.68 0.14"}}, "notes": ["In rev-vdW-DF2, r²SCAN+rVV10, optB88-vdW, RPBE the top lies below the reactants or the products, so the barrier is only the rise to the higher of those."], "doubts": ["Some of these results are doubtful; see the notes after them."], "notes_on_the_results": {"doubts": ["On a rigid slab the saddle has no imaginary mode, so its lowest one is left out of the rates."]}, "run_times": ["a search for a fragment's poses with the learned potential PET-MAD (86 atoms): 140 s on 16 vCPUs (Intel Xeon).", "a search for a step's saddles with the learned potential PET-MAD (86 atoms): 920 s on 16 vCPUs (Intel Xeon).", "rev-vdW-DF2 search for a saddle and its ends in our DFT code, with the learned potential PET-MAD choosing the steps (86 atoms): 532 s on 16 vCPUs (Intel Xeon).", "rev-vdW-DF2 relaxation of a slab in our DFT code (84 atoms): 28 s on 16 vCPUs (AMD EPYC).", "rev-vdW-DF2 single point on a slab in our DFT code, with a search for lower electronic states, 3 runs (84 to 86 atoms): 15 to 196 s each on 16 vCPUs (AMD EPYC).", "r²SCAN+rVV10 single point on a slab in our DFT code, with a search for lower electronic states, 2 runs (84 to 86 atoms): 106 to 132 s each on 16 vCPUs (AMD EPYC).", "optB88-vdW single point on a slab in our DFT code, with a search for lower electronic states, 2 runs (84 to 86 atoms): 25 to 31 s each on 16 vCPUs (AMD EPYC).", "RPBE single point on a slab in our DFT code, with a search for lower electronic states, 2 runs (84 to 86 atoms): 26 to 46 s each on 16 vCPUs (AMD EPYC).", "searches for saddles and their ends with a learned potential, and not DFT (86 atoms): 23 s on one shared H100.", "rev-vdW-DF2 force constants of an adsorbate by finite differences in our DFT code (86 atoms): 108 s on 16 vCPUs (AMD EPYC)."]}